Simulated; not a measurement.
{"title": "Pd dissolved in ZrN", "series": ["Guests in ZrN, between the sites", "Guests in ZrN, on the N site", "Guests in ZrN, on the Zr site", "Pd in conducting nitrides, between the sites", "Pd in conducting nitrides, on a metal's site", "Pd in conducting nitrides, on a non-metal's site"], "method": "Plane-wave PAW DFT in our DFT code, in a neutral periodic cell of the ideal crystal, of fixed size, at 0 K, with no zero-point energy or spin–orbit coupling. The learned potential PET-OMat-S 1.0 proposed starting structures, and gives none of the values. r²SCAN relaxed them with quicker settings: a 2×2×2 k-mesh, a smearing of 0.2 eV, coarser grids, larger cores for a host's late metals, and plane waves that fade out around 390 eV. r²SCAN's energies are single points at those structures, on a 6×6×6 mesh (interpolated from a coarser one) with that cutoff at 510 eV and a search for lower electronic and magnetic states, and are extrapolated from a smearing of 0.1 eV to none. PBEsol, RPBE and optB86b-vdW gave single points on the coarse mesh, with spin only where r²SCAN has moments and with those structures stretched to each one's own lattice, and take r²SCAN's correction for the mesh.", "definitions": "A solution energy is that of putting one guest atom in the crystal, and is positive where that costs energy. The guest comes from face-centred cubic Pd. A removed host atom goes to a reservoir at either of two limits. Each is where the host meets that pure element (hexagonal close-packed Zr; N₂ gas) or, if that comes first, where the other element's vacancies cost nothing. Each method has its own limits, which are named as in r²SCAN. These are outer bounds, which ignore antisites, the host's other compounds and any that the guest would form. A relaxation volume is by how much the defect would swell a free crystal, from the cell's pressure. The strain energy is roughly what that swelling would take off the solution energy, and hasn't been taken off. A route's highest saddle includes the making of any vacancy, and so is its activation energy in equilibrium, along its easiest direction. Routes and sites that aren't listed aren't compared, and may be lower.", "known_errors": "These solution energies haven't been checked against measurements. Interstitials' barriers in compounds haven't been checked against measurements. In compounds, activation energies were on average 51% off the measured ones, and 9 of 10 were too high. That misses our mark for the values. In tests, a final mesh 1.6 times as dense moved 9 solution energies by 0.03 eV on average (0.9% of their size, and 0.06 eV at most). Cells of twice the size moved 15 solution energies by 0.05 eV on average (1.4% of their size, and 0.19 eV at most). VASP in our DFT code's place moved 9 solution energies by 0.01 eV on average (0.3% of their size, and 0.03 eV at most).", "host": {"name": "ZrN", "structure": "rock salt", "space_group": "Fm-3m (225)", "r²SCAN lattice constants, Å": [4.586, 4.586, 4.586], "r²SCAN bulk modulus, GPa": 262, "supercell": "128 sites, at least 12.97 Å from their images", "formation energy, eV per atom": {"r²SCAN": -1.94, "PBEsol": -1.94, "RPBE": -1.54, "optB86b-vdW": -1.95}, "r²SCAN mean Bader charges, e": {"Zr": 1.98, "N": -1.98}, "r²SCAN chemical potentials, in eV from the pure elements'": {"Zr-rich (where N vacancies cost nothing)": {"Zr": -0.4, "N": -3.48}, "N-rich (where Zr vacancies cost nothing)": {"Zr": -2.62, "N": -1.26}}}, "sites": {"on the Zr site": {"solution energy, eV": {"against pure Zr": {"r²SCAN": 4.26, "PBEsol": 4.8, "RPBE": 4.16, "optB86b-vdW": 4.61}, "Zr-rich (where N vacancies cost nothing)": {"r²SCAN": 3.86, "PBEsol": 4.33, "RPBE": 3.71, "optB86b-vdW": 4.22}, "N-rich (where Zr vacancies cost nothing)": {"r²SCAN": 1.64, "PBEsol": 1.36, "RPBE": 1.74, "optB86b-vdW": 1.4}}, "agreement": "r²SCAN, PBEsol, RPBE and optB86b-vdW put its value against pure Zr from 4.16 to 4.80 eV, a spread of 15% of r²SCAN's value.", "in r²SCAN": {"guest's nearest atoms' distances, Å": {"N": [2.14, 2.15, 2.43, 2.59], "Zr": [2.7]}, "guest's Bader charge, e": 0.05, "guest's Bader volume, Å³": 15.7, "guest's moment, μB": 0.0, "relaxation volume, Å³": 2.6, "those distances in the perfect crystal, Å": {"N": [2.29, 2.29, 2.29, 2.29, 2.29, 2.29]}, "guest's distance from the site, Å": 0.57, "largest move of a host atom, Å": 0.21, "strain energy of the fixed cell, eV": 0.0, "atoms around the guest (x y z from it, Å)": "N 0.10 -0.44 2.09; N 0.10 2.10 -0.45; N -2.35 -0.43 -0.44; N 2.52 -0.42 -0.43; Zr 0.09 1.91 1.91; N 0.09 -2.81 -0.42; N 0.09 -0.42 -2.82; Zr -2.18 -0.40 1.86; Zr -2.18 1.87 -0.40; Zr 2.35 -0.40 1.85; Zr 2.35 1.85 -0.40; Zr 0.09 -2.67 1.84; Zr 0.09 1.85 -2.67; Zr -2.16 -2.66 -0.41; Zr -2.16 -0.40 -2.67; N -2.20 1.90 1.89"}}, "on the N site": {"solution energy, eV": {"against pure N": {"r²SCAN": 6.1, "PBEsol": 6.07, "RPBE": 5.26, "optB86b-vdW": 6.03}, "Zr-rich (where N vacancies cost nothing)": {"r²SCAN": 2.62, "PBEsol": 2.67, "RPBE": 2.63, "optB86b-vdW": 2.52}, "N-rich (where Zr vacancies cost nothing)": {"r²SCAN": 4.84, "PBEsol": 5.64, "RPBE": 4.6, "optB86b-vdW": 5.34}}, "agreement": "r²SCAN, PBEsol, RPBE and optB86b-vdW put its value against pure N from 5.26 to 6.10 eV, a spread of 14% of r²SCAN's value.", "in r²SCAN": {"guest's nearest atoms' distances, Å": {"Zr": [2.5, 2.5, 2.5, 2.5, 2.5, 2.5]}, "guest's Bader charge, e": -1.61, "guest's Bader volume, Å³": 19.9, "guest's moment, μB": 0.0, "relaxation volume, Å³": 15.3, "those distances in the perfect crystal, Å": {"Zr": [2.29, 2.29, 2.29, 2.29, 2.29, 2.29]}, "guest's distance from the site, Å": 0.0, "largest move of a host atom, Å": 0.21, "strain energy of the fixed cell, eV": 0.12, "atoms around the guest (x y z from it, Å)": "Zr -2.50 0.00 0.00; Zr 0.00 0.00 -2.50; Zr 0.01 2.50 0.00; Zr 0.00 -2.50 0.00; Zr 0.01 0.00 2.50; Zr 2.50 0.00 0.00; N -2.31 0.00 -2.31; N -2.31 -2.32 0.00; N 0.00 2.32 2.32; N 0.00 -2.32 -2.31; N 2.32 2.31 0.00; N 2.32 0.00 2.32; N -2.32 2.32 0.00; N 0.00 2.32 -2.32; N -2.32 0.00 2.32; N 0.00 -2.32 2.32; N 2.32 0.00 -2.32; N 2.32 -2.32 0.00"}}, "added, as an interstitial": {"solution energy, eV": {"r²SCAN": 8.16, "PBEsol": 8.37, "RPBE": 7.87, "optB86b-vdW": 8.22}, "agreement": "r²SCAN, PBEsol, RPBE and optB86b-vdW put it from 7.87 to 8.37 eV, a spread of 6% of r²SCAN's value.", "in r²SCAN": {"form": "The guest is on a site of N, 0.15 Å from its centre. An atom of N lies off the sites, 2.02 Å from the guest.", "guest's nearest atoms' distances, Å": {"N": [2.02], "Zr": [2.44, 2.44, 2.44, 2.58, 2.58, 2.58]}, "guest's Bader charge, e": -1.22, "guest's Bader volume, Å³": 18.2, "guest's moment, μB": 0.0, "relaxation volume, Å³": 25.3, "atoms around the guest (x y z from it, Å)": "N 1.16 -1.16 1.16; Zr -2.43 -0.08 0.08; Zr 0.08 -0.08 -2.43; Zr 0.09 2.44 0.09; Zr 0.09 -2.58 0.09; Zr 2.58 -0.09 0.09; Zr 0.09 -0.09 2.58; N -2.25 2.25 0.09; N 0.09 2.25 -2.25; N -2.25 -0.09 -2.25; N -2.21 -2.41 0.09; N 0.09 -2.41 -2.21; N 0.09 2.22 2.41; N 2.41 2.22 0.09; N -2.22 -0.09 2.41; N 2.41 -0.09 -2.22", "strain energy of the fixed cell, eV": 0.34}}}, "compared": {"Zr-rich (where N vacancies cost nothing)": {"lowest of these sites": {"r²SCAN": "N site", "PBEsol": "N site", "RPBE": "N site", "optB86b-vdW": "N site"}, "each route's highest saddle over the guest on its lowest site, or in a pair with a vacancy where that lies lower, eV": {"as an interstitial": {"r²SCAN": 6.3, "PBEsol": 6.41, "RPBE": 5.99, "optB86b-vdW": 6.45}, "by N vacancies": {"r²SCAN": 3.38, "PBEsol": 3.41, "RPBE": 3.12, "optB86b-vdW": 3.41}}, "such a pair's depth under the lowest site, with its vacancy paid for and with no clusters, eV": {"on N sites": {"r²SCAN": 0.03, "PBEsol": 0.04, "RPBE": 0.02, "optB86b-vdW": 0.03}}, "lowest of these routes": {"r²SCAN": "by N vacancies", "PBEsol": "by N vacancies", "RPBE": "by N vacancies", "optB86b-vdW": "by N vacancies"}}, "N-rich (where Zr vacancies cost nothing)": {"lowest of these sites": {"r²SCAN": "Zr site", "PBEsol": "Zr site", "RPBE": "Zr site", "optB86b-vdW": "Zr site"}, "each route's highest saddle over the guest on its lowest site, eV": {"as an interstitial": {"r²SCAN": 7.25, "PBEsol": 7.68, "RPBE": 6.85, "optB86b-vdW": 7.55}, "by N vacancies": {"r²SCAN": 8.76, "PBEsol": 10.62, "RPBE": 7.92, "optB86b-vdW": 10.14}}, "lowest of these routes": {"r²SCAN": "as an interstitial", "PBEsol": "as an interstitial", "RPBE": "as an interstitial", "optB86b-vdW": "as an interstitial"}}}, "run_times": ["r²SCAN relaxation of the perfect supercell, in our DFT code (128 atoms): 57 s on 16 vCPUs (AMD EPYC).", "r²SCAN single points at the full cutoff, on the fine mesh with a search for lower electronic states, and on the coarse mesh, in our DFT code, 6 runs (128 to 129 atoms): 1,172 to 3,970 s each on 16 vCPUs (AMD EPYC, Intel Xeon).", "single points in PBEsol, RPBE, optB86b-vdW, in our DFT code, 4 runs (128 to 129 atoms): 121 to 1,213 s each on 8 vCPUs (AMD EPYC, AMD EPYC 9755, Intel Xeon).", "relaxations of a reference crystal or molecule in each functional, in our DFT code, 8 runs (1 to 2 atoms): 6 to 22 s each on 8 vCPUs (AMD EPYC, Intel Xeon).", "a search for single sites' forms with the learned potential PET-OMat-S 1.0, which only proposes structures, 2 runs (128 atoms): 148 to 160 s each on 4 vCPUs (AMD EPYC).", "r²SCAN relaxations of one site, in our DFT code, 2 runs (128 atoms): 80 to 459 s each on 8 vCPUs (AMD EPYC, Intel Xeon).", "a search for forms and paths with the learned potential PET-OMat-S 1.0, which only proposes structures (129 atoms): 1,486 s on 8 vCPUs (AMD EPYC).", "a stretch of the search for the lowest path, which is many r²SCAN relaxations and elastic bands, in our DFT code, 4 runs (129 atoms): 293 to 3,344 s each on 16 vCPUs (AMD EPYC, Intel Xeon).", "r²SCAN single points at the full cutoff, on the fine mesh with a search for lower electronic states, and on the coarse mesh, in our DFT code (129 atoms): 1,344 s on 32 vCPUs (Intel Xeon)."]}